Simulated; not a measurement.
{"formula": "Ti2PdSn", "space_group": "I4/mmm", "property": "relaxed structure and formation energy", "method": {"name": "r²SCAN", "program": "dft", "known_error": "On alloys and other crystals with few anions or none in our tests, it missed measured formation enthalpies by 0.05 eV per atom and volumes by 1.5% on average. Its competing phases and elements may have used any of our builds. Put on one zero, their energies agreed within 0.13 meV per atom in nine of ten, but about one magnetic run in fifty ended in another state."}, "notes": ["A learned potential took the relaxation's first steps, and DFT finished it. No distortion of lower symmetry was looked for, except any that an order of spins or orbitals brings, so the crystal may be unstable against one.", "The values with spin–orbit coupling rest on a further run, with no atom moved and the spins started along c. All the others leave it out.", "The hull is built from a list of measured and predicted phases of these elements, in the same method. Most of those were relaxed by a learned potential and then loosely by DFT, which in a few left the potential's cell as it was.", "In our tests the cohesive energies of 22 transition metals missed by 0.4 eV per atom on average, and a compound carries its elements' errors in proportion.", "The states at the Fermi level are averaged over about 0.1 eV.", "The formation energy is relative to ω-Ti (lower in r²SCAN than its usual form), fcc Pd (ferromagnetic in r²SCAN, unlike the real metal; the moments lower that metal by about 10 meV per Pd atom) and grey Sn.", "Our list of phases has no other structure of this formula, so none was compared.", "r²SCAN puts grey tin, the reference for Sn, about 0.1 eV per atom too far below white tin, the metal (against the real difference in Mehl et al., arXiv:2010.07168). So a metal's formation energy can be about 0.1 eV too high for each Sn atom, as our fit to measured intermetallics also finds, with a wide scatter. That changes its energy above the hull only where elemental Sn is a competing phase.", "r²SCAN can give a metal moments that are too large, or that the real one lacks, and can choose the wrong order."], "structure": {"cell": {"a": 4.029, "c": 8.501}, "sites": [["Ti", "4d", 0, 0.5, 0.25], ["Pd", "2a", 0, 0, 0], ["Sn", "2b", 0, 0, 0.5]], "relaxed_in": "r²SCAN", "before_relaxation": {"source": "a calculated one from the Alexandria database", "space_group": "I4/mmm", "cell": {"a": 4.081, "c": 8.305}, "sites": [["Ti", "4d", 0, 0.5, 0.25], ["Pd", "2a", 0, 0, 0], ["Sn", "2b", 0, 0, 0.5]]}}, "values": {"formation_energy_eV_per_atom": -0.523, "energy_above_hull_meV_per_atom": 5, "cohesive_energy_eV_per_atom": 4.7, "band_gap_eV": 0.0, "states_at_fermi_level_per_eV_per_atom": 0.68, "unenhanced_sommerfeld_coefficient_mJ_per_K2_per_mol_of_atoms": 1.59, "density_g_per_cm3": 7.72, "volume_Å3_per_atom": 17.25, "magnetic_order": "ferromagnetic", "kind_of_order_is_decided_in_this_method": true, "net_moment_μB_per_formula_unit": 2.16, "formation_energy_with_spin_orbit_eV_per_atom": -0.521, "band_gap_with_spin_orbit_eV": 0.0, "states_at_fermi_level_with_spin_orbit_per_eV_per_atom": 0.67, "dimensions_of_bonding": 3, "is_polar": false, "nearest_neighbours_Å": {"Pd–Sn": 2.85, "Ti–Ti": 2.85}, "neighbours": {"Ti": "4 Ti at 2.85 Å, 4 Pd at 2.93 Å and 4 Sn at 2.93 Å [cuboctahedron]", "Pd": "4 Sn at 2.85 Å and 8 Ti at 2.93 Å [cuboctahedron]", "Sn": "4 Pd at 2.85 Å and 8 Ti at 2.93 Å [cuboctahedron]"}, "lowest_mixture_of_other_formulas": [{"formula": "TiPdSn", "space_group": "F-43m", "share_of_atoms": 0.562, "formation_energy_eV_per_atom": -0.635, "structure_is_from": "the Materials Project"}, {"formula": "Ti3Sn", "space_group": "Pm-3n", "share_of_atoms": 0.25, "formation_energy_eV_per_atom": -0.344, "structure_is_by_analogy": true}, {"formula": "Ti2Pd", "space_group": "I4/mmm", "share_of_atoms": 0.188, "formation_energy_eV_per_atom": -0.453, "structure_is_from": "the Materials Project"}], "energy_above_that_mixture_meV_per_atom": 5}, "notes_on_the_results": {"notes": ["The relaxed crystal is itself among the listed phases, one from Alexandria."]}, "run_times": {"relaxation_and_ground_state": ["The learned potential PET-MAD, first guess at the structure, which DFT may not use (4 atoms): 13 s on 4 vCPUs (AMD EPYC).", "r²SCAN single point, 7 runs: from 5 s (4 atoms, 600 k-points, light settings) to 18 s (8 atoms, 300 k-points, spin-polarised, light settings) on 4 vCPUs (AMD EPYC), summing to 83 s.", "r²SCAN single point, 5 runs (spin-polarised): from 6 s (8 atoms, 300 k-points, light settings) to 73 s (16 atoms, 864 k-points) on 16 vCPUs (AMD EPYC), summing to 2.2 min.", "r²SCAN relaxation (4 atoms, 600 k-points, spin-polarised, 8 steps): 24 s on 4 vCPUs (AMD EPYC).", "r²SCAN relaxation, 7 runs (spin-polarised): from 16 s (8 atoms, 294 k-points, 7 steps) to 47 s (16 atoms, 180 k-points, 5 steps) on 16 vCPUs (AMD EPYC), summing to 3.0 min.", "r²SCAN single point, 2 runs (spin-polarised, light settings): 37 s (4 atoms, 600 k-points) and 2.4 min (8 atoms, 300 k-points) on 4 vCPUs (AMD EPYC).", "r²SCAN single point with band energies (4 atoms, 3,456 k-points, bands at 278 k-points, spin-polarised): 15 s on 16 vCPUs (AMD EPYC).", "r²SCAN single point with density of states (4 atoms, 2,025 k-points, spin-polarised): 25 s on 4 vCPUs (AMD EPYC).", "r²SCAN+SOC single point with density of states (4 atoms, 2,025 k-points): 19 s on 16 vCPUs (AMD EPYC).", "Together these used 1.9 vCPU-hours."]}}